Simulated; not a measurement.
{"formula": "CuNiCr4Se8", "space_group": "F-43m", "property": "vacancy", "of": {"defect": "Se vacancy", "site": ["Se", "16e", 0.8676, 0.8676, 0.8676], "charge": 0}, "method": {"name": "r²SCAN supercell, relaxed in a fixed cell", "program": "dft", "known_error": "In 25 pure metals the vacancy's energy was 0.3 eV from the measured one on average and up to 1.1 eV off; no alloy or metallic compound was checked, and of magnetic compounds only two oxides, whose O vacancies were 0.3 and 0.9 eV too high."}, "notes": ["It is in a ferrimagnetic supercell of 56 atoms that repeats every 10.4 Å.", "In the compound the chemical potential of Se is at most its element's, and wherever it is lower, the vacancy costs less by as much.", "An element's sites are numbered in the order in which the structure lists them.", "The remaining notes are on the crystal's structure and ground state.", "Without a U, r²SCAN can turn an insulating sulfide or selenide with moments into a metal, as r²SCAN did GaV₄S₈ in our tests, though most such metals had no gap in HSE06 either.", "r²SCAN can give a metal moments that are too large, or that the real one lacks, and can choose the wrong order."], "values": {"formation_energy_with_its_atom_put_in_its_element_eV": 2.26, "the_same_with_no_atom_moved_eV": 2.66, "element_as": "trigonal Se (space group P3_121)", "change_of_net_moment_muB": 1.1}, "structure": {"cell": {"a": 10.362}, "sites": [["Cu", "4a", 0, 0, 0], ["Ni", "4c", 0.25, 0.25, 0.25], ["Cr", "16e", 0.6259, 0.6259, 0.6259], ["Se", "16e", 0.3811, 0.3811, 0.3811], ["Se", "16e", 0.8676, 0.8676, 0.8676]], "relaxed_in": "r²SCAN", "starting_structure": "a calculated one from the Materials Project"}, "ground_state": {"method": "r²SCAN", "program": "dft", "energy_above_hull_meV_per_atom": 2, "magnetic_order": "ferrimagnetic"}, "notes_on_the_results": {"notes": ["Of the sites that DFT relaxed, the cheapest is Se2.", "Relaxing moves the nearest atoms: 1 Cu by 0.50 Å outwards; 3 Cr by 0.15 Å outwards.", "A learned potential (PET-OMat) gave DFT its first guesses, and found no other low minimum by pushing the atoms around this vacancy. From the undistorted crystal, DFT reached the same energy. Also relaxed: Se1, 0.13 eV higher (its largest move is Ni's 0.23 Å)."]}, "run_times": {"this_property": ["The learned potential PET-OMat, relaxations of a supercell with a vacancy (55 atoms, 2 defect positions): 45 s on 16 vCPUs (AMD EPYC).", "r²SCAN relaxation in a fixed cell, 5 runs (3×3×3 k-mesh, spin-polarised): from 2.5 min (56 atoms, 5 steps) to 8.2 min (55 atoms, 5 steps) on 16 vCPUs (Intel Xeon), summing to 21 min.", "r²SCAN single point, 5 runs (spin-polarised): from 24 s (14 atoms, 8×8×8 k-mesh) to 9.2 min (55 atoms, 128 k-points) on 16 vCPUs (Intel Xeon), summing to 21 min.", "r²SCAN single point (14 atoms, 108 k-points, spin-polarised): 30 s on 4 vCPUs (Intel Xeon).", "Together these used 12 vCPU-hours.", "Its runs, timed or not, include those on the perfect crystal, but not any shared ones behind its element's energy."]}}